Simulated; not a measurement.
{"formula": "Rb4Al2S5", "space_group": "Pna2_1", "property": "spin–orbit splittings at the band edges", "method": {"name": "r²SCAN with spin–orbit coupling", "program": "dft", "known_error": "In our tests on 11 semiconductors with no atom heavier than tellurium, r²SCAN's split-off energies were typically 5% under the measured ones (in Carrier and Wei, arXiv:cond-mat/0403409), while its gaps are usually too narrow, and its spin splittings have had only one test against measurement (Sakano et al., arXiv:1205.3005)."}, "notes": ["The bands, and so the gap, were made self-consistent with spin–orbit coupling, with no atom moved.", "Coordinates of k are in the reciprocal axes of the conventional cell.", "The remaining notes are on the crystal's structure and ground state.", "The gap in r²SCAN+rVV10 is typically 20 to 30% too narrow, by our tests."], "values": {"r²SCAN_gap_without_the_coupling_eV": 3.81, "r²SCAN_gap_with_the_coupling_eV": 3.81, "valence_top_at": "zone-boundary point k = (0, 0.5, 0.5)", "conduction_bottom_at": "Γ", "valence_spin_splitting_meV": 0, "conduction_spin_splitting_meV": 0, "conduction_spin_splitting_coefficient_α_eV_Å": "under 0.05"}, "structure": {"cell": {"a": 11.454, "b": 11.455, "c": 9.58}, "sites": [["Rb", "4a", 0.0177, 0.1087, 0], ["Rb", "4a", 0.0533, 0.5779, 0.4778], ["Rb", "4a", 0.2428, 0.3895, 0.739], ["Rb", "4a", 0.2462, 0.0751, 0.6318], ["Al", "4a", 0.0403, 0.7809, 0.9467], ["Al", "4a", 0.2502, 0.7368, 0.7646], ["S", "4a", 0.0081, 0.7467, 0.1702], ["S", "4a", 0.0887, 0.6245, 0.8143], ["S", "4a", 0.102, 0.1177, 0.3364], ["S", "4a", 0.2088, 0.8894, 0.908], ["S", "4a", 0.2366, 0.2869, 0.0437]], "relaxed_in": "r²SCAN+rVV10", "starting_structure": "a calculated one from the Materials Project"}, "ground_state": {"method": "r²SCAN+rVV10", "program": "dft", "energy_above_hull_meV_per_atom": 0, "magnetic_order": "none"}, "notes_on_the_results": {"notes": ["Without the coupling, neither edge is a threefold level that lies clear of the other bands, so no split-off energy is given.", "Spins at the valence edge: the band's two branches lie within 1 meV of each other. At the zone-boundary point k = (0, 0.5, 0.5) the level is fourfold, or nearly, so no one linear coefficient describes it.", "Spins at the conduction edge: the band's two branches lie within 1 meV of each other. Near Γ they have no splitting that is linear in k, or one with a coefficient under 0.05 eV Å."]}, "run_times": {"this_property": ["r²SCAN single point (44 atoms, 8 k-points): 31 s on 4 vCPUs (AMD EPYC).", "r²SCAN single point (44 atoms, 36 k-points): 27 s on 16 vCPUs (AMD EPYC).", "r²SCAN single point with band energies, 2 runs (44 atoms, 8 k-points): 38 s (bands at 18 k-points) and 79 s (bands at 47 k-points) on 16 vCPUs (AMD EPYC).", "r²SCAN+SOC single point with band energies (44 atoms, 8 k-points, with a search for the band edges over many further k-points): 7.5 min on 16 vCPUs (AMD EPYC).", "Together these used 2.7 vCPU-hours."]}}